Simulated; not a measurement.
{"formula": "HoPO4", "space_group": "I4_1/amd", "property": "the elastic constants, and the bulk, shear and Young's moduli", "method": {"name": "small strains, starting from the crystal as relaxed in r²SCAN+rVV10", "program": "our DFT code", "run_in": "r²SCAN+rVV10", "as_run": ["Our DFT code strained the relaxed crystal, in r²SCAN+rVV10."], "in_general": "The cell is strained slightly along each independent direction, its atoms are relaxed, and the elastic constants are read from the stresses, in the ground state's own method and magnetic order. The moduli are Hill's means for a dense polycrystal at 0 K. They say how a perfect crystal gives at first, and nothing of when it yields or breaks. Our DFT code, VASP or ABINIT gives the forces and stresses, and our own scripts fit the constants to them. Outside our DFT code they also relax the atoms, and they correct VASP's stress for its cutoff.", "caveats": ["Our PAW files hold the 4f electrons of Ho in the core, as those of a trivalent ion, so its 4f moments and levels are left out unless a method treats that shell by name."]}, "notes": ["Our DFT code strained the relaxed crystal, in r²SCAN+rVV10."], "caution": "Some of these results are doubtful; see the notes after them.", "values": {"bulk_modulus_in_GPa": 166, "shear_modulus_in_GPa": 71, "Young's_modulus_in_GPa": 187}, "structure": {"origin_choice": 2, "cell": {"a": 6.834, "c": 5.986}, "sites": [["Ho", "4a", 0, 0.75, 0.125], ["P", "4b", 0, 0.25, 0.375], ["O", "16h", 0, 0.0739, 0.2145]], "relaxed_in": "r²SCAN+rVV10", "starting_structure": "a measured one from the Crystallography Open Database"}, "notes_on_the_results": {"notes": ["Elastic constants in GPa (atoms relaxed under strains of about 1%, x along a and y in the plane of a and b): C₁₁ = 316, C₁₂ = 34.7, C₁₃ = 107, C₃₃ = 398, C₄₄ = 83.1, C₆₆ = 18.8.", "A polycrystal, by Hill's mean: bulk modulus 166 GPa, shear modulus 71.4 GPa, Young's modulus 187 GPa, Poisson's ratio 0.31. The crystal is so anisotropic that the mean is only a rough guide, since Reuss's and Voigt's bounds put the shear modulus between 53.8 and 89.1 GPa."]}, "run_times": {"this_calculation": ["Our DFT code, r²SCAN+rVV10 relaxation in a fixed cell for the elastic constants, 4 runs (12 atoms, 5×5×5 k-mesh): from 5 s (4 steps) to 12 s (5 steps) on 16 vCPUs (AMD EPYC), summing to 33 s."]}}